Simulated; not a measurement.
{"formula": "Ce5P4S", "space_group": "Immm", "property": "Bader charges", "method": {"name": "r²SCAN, with Bader's analysis of the density", "program": "our DFT code", "known_error": "In our tests on over 100 crystals, our DFT code's and VASP's mean charges of an element differed by 0.01 e in the median, and by about 0.3 e at most, in perchlorates, where our DFT code's match a calculation with all the electrons."}, "notes": ["A Bader charge is not an oxidation state: in a salt it's usually smaller, and in an alloy it also counts how the atoms share the space.", "Our own script averages the atoms' charges, and gives any maximum of the density on a bond between two like atoms of a non-metal or metalloid to those atoms.", "Electrons between the atoms, as in an electride, count as an atom's unless the density has a maximum there.", "The remaining notes are on the crystal's structure and ground state.", "r²SCAN leaves the 4f electron of trivalent Ce at the Fermi level, which can make an insulator a metal. A partly filled 4f shell has several states in r²SCAN, and a calculation can end in one that is up to 0.1 eV per atom above the lowest.", "r²SCAN can give a metal moments that are too large, or that the real one lacks, and can choose the wrong order."], "caution": "The crystal's structure or ground state is in some doubt; see the notes after the results.", "structure": {"cell": {"a": 4.188, "b": 5.917, "c": 20.939}, "sites": [["Ce", "2a", 0, 0, 0], ["Ce", "4i", 0, 0, 0.2001], ["Ce", "4i", 0, 0, 0.3978], ["P", "4j", 0.5, 0, 0.0989], ["P", "4j", 0.5, 0, 0.3006], ["S", "2d", 0.5, 0, 0.5]], "relaxed_in": "r²SCAN", "starting_structure": "a calculated one from the Alexandria database"}, "values": {"mean_charges_e": {"Ce": 1.67, "P": -1.73, "S": -1.42}, "mean_basin_volumes_Å3": {"Ce": 21.3, "P": 31.0, "S": 28.7}}, "ground_state": {"method": "r²SCAN", "program": "our DFT code", "energy_above_hull_meV_per_atom": 3, "magnetic_order": "ferromagnetic", "kind_of_order_is_decided_in_this_method": false}, "notes_on_the_results": {"notes": ["The remaining notes are on the crystal's structure and ground state.", "The magnetic order is undecided, since the lowest states are too close to rank with confidence.", "The magnetic order is in doubt, since the runs that ranked the orders may have filled the orbitals differently."]}, "run_times": {"this_property": ["Our DFT code, r²SCAN single point with Bader charges (10 atoms, 336 k-points, spin-polarised): 2.3 min on 16 vCPUs (Intel Xeon)."]}}